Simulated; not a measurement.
{"film": "amorphous In–Ga–Zn oxide (In:Ga:Zn = 3:1:2)", "defect": "an oxygen vacancy", "method": "Plane-wave PAW DFT in VASP 6.6.1, with the potentials In_d, Ga_d_GW, Zn, O and H, at 450 eV, in a periodic amorphous cell of about 72 metal atoms, made self-consistent at the one k-point (¼, ¼, ¼). Each run begins with a rough one in PBEsol, which in a charged cell gives a BRMIX warning, as it starts from neutral atoms. Every run is a single point at a structure that r²SCAN relaxed in our DFT code, in a cell that a learned potential had quenched. A defect's structure is a minimum from a search about one site. It needn't be the lowest there, nor its charge the stable one. The cell has one defect for about 100 O, and a uniform background cancels any charge. Its O are matched to the perfect film's by the least movement, which also names any vacant site, and a distance from the defect is from the nearest of that site and its H. The O K edge is the absorption of X-rays by one O's 1s electron, in the dipole approximation, as the mean of three polarisations. The cell is made self-consistent, without spin, with a whole 1s electron or half of one taken from that O and from the cell, in the meta-GGA r²SCAN or LAK. With that density held, the empty levels are found at four special k-points. A line's energy is its level, plus the cost in total energy of the whole hole in the same functional, plus one constant for each method, which puts crystalline ZnO's highest peak at 537.6 eV, the median of seven published spectra, which span 1.1 eV. Lines are Gaussians, 1 eV wide at half height, and there are no vibrations or excitations of a second electron. Everything is for 528 to 548 eV. The edge is where the cross-section first reaches 0.25 Mb, the mean energy is weighted by it, and a peak is a maximum that stands out by 3% of the highest. An initial-state shift is the depth of r²SCAN's 1s level with no hole, less the mean in the perfect cell. For that, the levels of the half of the atoms that lie furthest from the defect are aligned with the perfect cell's. The O is the hydroxyl's, or at a vacancy the one within 4 Å whose level the vacancy changes most, up or down. It's compared with the O at the same site of the perfect film. A film's spectrum would be the mean over all its O. The initial-state shifts aren't corrected for the charged defect's periodic images or background. In, Ga and Zn count as bonded to O within 2.65, 2.35 and 2.5 Å, and to H within 2.45, 2.2 and 2.25, and H to O within 1.3.", "film's_making": "The film is modelled by 7 cubic, periodic and stoichiometric cells of 168 atoms, with no surface and no hydrogen of their own. A learned potential cooled each from a melt, at 10 K/ps from 1,900 to 700 K, at no pressure. 1 more of this film's cells was dropped for beginning to crystallise. r²SCAN relaxed the cells to zero pressure, though a cube keeps a shear stress of about 1 GPa, and aged them: it put a vacancy (neutral, and +2) or a proton at each O, or a hydride beside each metal atom, relaxed, undid that and relaxed again, and kept any form that was over 0.04 eV lower with no O–O or metal–metal bond. A wider search can still find lower ones. A sputtered or ALD film isn't made so, and its structure may differ.", "known_errors": "At three sites in r²SCAN with a whole hole, a 3×3×3 mesh in place of the four k-points changed the cross-section by 1% on average, and moved the edge and peaks by at most 0.1 eV, though a faint peak can come or go. No larger cell was tried, and no second code has repeated a spectrum.", "lab_check": "Six measured peaks of crystalline β-Ga₂O₃, In₂O₃ and Mg(OH)₂ were compared with our nearest ones. On the scale that we had fixed beforehand, from the highest peaks of ZnO and MgO, r²SCAN's with a whole hole were 1.0 eV off on average, or 30% of the peaks' spacing, which misses our bar of 15%. That matched different peaks of MgO, so after seeing the spectra we set the scale here on ZnO alone. On it the miss is 0.5 eV (15%) with a whole hole in either functional, which is no fresh test. Half a hole does as well on the oxides, but gives no separate first peak in the hydroxide. The heights weren't checked, and we found no measured spectrum of a film like these or of a defect.", "series": "O K edges: oxygen vacancies in amorphous In–Ga–Zn oxide (In:Ga:Zn = 3:1:2)", "cell": {"name": "cell 2, site 145", "atoms_with_no_defect": "In36 Ga12 Zn24 O96", "side_Å": 12.87, "film's_density_g/cm³": 6.19}, "charge": "+2", "metals_about_the_vacant_site_in_the_perfect_film": "In2Ga", "atoms_within_4_Å_of_the_defect_or_described_below,_by_their_numbers_in_this_cell,_xyz_in_Å": "the vacant site: 0.00 0.00 0.00; O 133: 0.20 1.51 0.94; Ga 46: -0.40 2.27 -0.68; In 2: 1.30 0.23 2.19; O 141: 2.90 -0.15 0.65; O 81: 1.21 -2.37 -1.67; O 149: 1.46 2.43 -1.36; Ga 45: -1.34 1.94 2.09; O 73: -2.10 2.35 0.42; O 101: -1.41 1.90 -2.21; O 146: -2.16 -1.59 -1.89; In 9: -0.80 -2.96 -1.23; O 99: -0.55 0.63 3.28; Zn 68: 1.39 -0.72 -3.06; Zn 57: 3.09 1.38 -0.78; In 13: 3.00 -1.63 -0.86; O 127: 1.37 -1.76 2.81; O 134: 2.95 0.00 -2.21; O 158: -0.83 -3.66 0.69; O 93: -0.34 -0.58 -3.84; Ga 43: -0.59 1.22 -3.69", "O": "atom 127", "is": "the most changed O within 4 Å", "neighbours_(and_how_many_O_each_metal_has)": "In at 2.09 Å (5 O), In at 2.16 Å (6 O), In at 2.19 Å (6 O)", "from_the_defect_Å": 3.59, "in_the_perfect_film": "In at 2.13 Å (6 O), In at 2.15 Å (6 O), In at 2.18 Å (5 O)", "moved_from_there_Å": 0.27, "initial-state_shift_in_r²SCAN_eV": 0.01, "of_which_the_change_from_the_perfect_film_eV": 0.47, "absorption_in_the_perfect_film": {"cross-section_in_Mb_at_every_0.5_eV_from_528_eV": {"r²SCAN, whole hole": "0.00 0.00 0.00 0.00 0.03 0.14 0.34 0.55 0.70 0.78 0.85 0.75 0.58 0.62 0.71 0.68 0.67 0.66 0.62 0.58 0.62 0.72 0.78 0.69 0.54 0.44 0.38 0.35 0.33 0.30 0.27 0.25 0.24 0.23 0.25 0.25 0.28 0.30 0.32 0.34 0.36", "r²SCAN, half a hole": "0.00 0.00 0.01 0.03 0.11 0.24 0.40 0.54 0.62 0.78 0.91 0.84 0.75 0.77 0.77 0.79 0.82 0.79 0.70 0.68 0.77 0.92 1.00 0.90 0.74 0.60 0.50 0.46 0.41 0.36 0.33 0.30 0.27 0.27 0.28 0.29 0.31 0.33 0.35 0.36 0.38", "LAK, whole hole": "0.00 0.00 0.00 0.01 0.04 0.16 0.36 0.55 0.68 0.77 0.84 0.75 0.62 0.67 0.71 0.67 0.64 0.62 0.58 0.54 0.58 0.69 0.74 0.66 0.53 0.43 0.38 0.35 0.34 0.30 0.27 0.25 0.23 0.23 0.24 0.25 0.28 0.30 0.33 0.35 0.36"}, "peaks_in_eV_(and_Mb)": {"r²SCAN, whole hole": "533.0 (0.85), 535.1 (0.71), 539.0 (0.78)", "r²SCAN, half a hole": "533.0 (0.91), 536.0 (0.83), 538.9 (1.00)", "LAK, whole hole": "533.0 (0.84), 534.9 (0.71), 538.9 (0.74)"}, "edge_eV": {"r²SCAN, whole hole": 530.79, "r²SCAN, half a hole": 530.53, "LAK, whole hole": 530.74}, "mean_energy_eV": {"r²SCAN, whole hole": 537.8, "r²SCAN, half a hole": 537.87, "LAK, whole hole": 537.78}}, "absorption_with_the_defect": {"cross-section_in_Mb_at_every_0.5_eV_from_528_eV": {"r²SCAN, whole hole": "0.00 0.00 0.00 0.00 0.01 0.07 0.23 0.49 0.74 0.89 0.95 0.96 0.85 0.71 0.59 0.52 0.52 0.55 0.57 0.65 0.70 0.73 0.70 0.61 0.48 0.40 0.38 0.36 0.34 0.31 0.28 0.25 0.23 0.23 0.24 0.28 0.29 0.30 0.36 0.39 0.39", "r²SCAN, half a hole": "0.00 0.00 0.00 0.01 0.05 0.15 0.31 0.49 0.66 0.80 0.98 1.11 1.08 0.91 0.72 0.65 0.65 0.63 0.69 0.77 0.86 0.93 0.93 0.77 0.60 0.54 0.49 0.46 0.43 0.37 0.33 0.29 0.26 0.26 0.29 0.30 0.30 0.36 0.39 0.39 0.41", "LAK, whole hole": "0.00 0.00 0.00 0.00 0.02 0.09 0.27 0.54 0.75 0.86 0.93 0.97 0.88 0.70 0.56 0.51 0.50 0.52 0.56 0.62 0.67 0.69 0.66 0.58 0.46 0.39 0.38 0.36 0.32 0.30 0.27 0.25 0.24 0.23 0.24 0.28 0.29 0.31 0.36 0.38 0.38"}, "peaks_in_eV_(and_Mb)": {"r²SCAN, whole hole": "533.3 (0.97), 538.5 (0.73)", "r²SCAN, half a hole": "533.6 (1.12), 538.7 (0.95)", "LAK, whole hole": "533.5 (0.97), 538.5 (0.69)"}, "edge_eV": {"r²SCAN, whole hole": 531.04, "r²SCAN, half a hole": 530.83, "LAK, whole hole": 530.97}, "mean_energy_eV": {"r²SCAN, whole hole": 537.82, "r²SCAN, half a hole": 537.87, "LAK, whole hole": 537.77}}, "change_from_the_perfect_film_eV": {"edge": {"r²SCAN, whole hole": 0.26, "r²SCAN, half a hole": 0.3, "LAK, whole hole": 0.23}, "mean energy": {"r²SCAN, whole hole": 0.02, "r²SCAN, half a hole": 0.0, "LAK, whole hole": -0.01}}, "run_times": ["r²SCAN ground state, with core levels and field gradients, in VASP, 2 runs (167 to 168 atoms): 549 to 572 s each on 16 vCPUs (AMD EPYC).", "r²SCAN single point with a core hole, and its absorption at that density, in VASP, 2 runs (167 to 168 atoms): 1,881 to 1,948 s each on 16 vCPUs (AMD EPYC, Intel Xeon).", "r²SCAN single point with half a core hole, and its absorption at that density, in VASP, 2 runs (167 to 168 atoms): 2,343 to 3,428 s each on 16 vCPUs (AMD EPYC, Intel Xeon).", "LAK single point with a core hole, and its absorption at that density, in VASP, 2 runs (167 to 168 atoms): 2,050 to 4,057 s each on 16 vCPUs (AMD EPYC, Intel Xeon).", "LAK ground state, with core levels and field gradients, in VASP, 2 runs (167 to 168 atoms): 531 to 816 s each on 16 vCPUs (AMD EPYC, Intel Xeon)."]}